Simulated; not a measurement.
{"formula": "AgAlCr4Te8", "space_group": "F-43m", "property": "orbital make-up of the electronic states", "method": {"name": "r²SCAN+rVV10, with Löwdin's projections of the states", "program": "our DFT code", "known_error": "In our tests on 61 crystals, our DFT code and VASP agreed within 0.05 eV on a centre and 1 point on a share nine times in ten, but another choice of orbitals often changes a share by 10 to 60% of itself, and typically moves a centre by 0.1 eV, or by 0.3 for an early metal's d and 0.7 for a metal's p."}, "notes": ["Our DFT code projects the states on free atoms' orbitals, made orthogonal by Löwdin's method, and our own script averages over energy, so counts and shares are approximate.", "A shell's centre is the mean energy of the middle 80% of its filled states, over all its element's atoms, and its marks are the means around their 10% and 90% points. Its count includes its share of the bonds, so a formally empty shell has one too.", "Energies are from the valence-band top, and states are counted down to −12 eV, or −17 for Al 3p, Cr 3d, Te 5s and Te 5p. A shell may have gaps between its marks, so its centre is a mean and needn't be a level. Weight in a distant band can pull a mark far out, and the centre too.", "The shares of the highest filled and the lowest empty state are means over any states that are degenerate with them. Those within 0.3 eV can differ, since a flatter band nearby can outweigh that state.", "The rest of the states lies in shells that aren't named, such as most elements' outer s, or in no orbital, as between the atoms. At the lowest empty state it is so large that the named shells are a poor description. Most metals' empty p shells aren't projected on, so their neighbours' counts and shares take in part of that weight.", "These states are calculated without spin–orbit coupling, which would split Te 5p, and could mix or swap the make-up of the band edges.", "The remaining notes are on the crystal's structure and ground state.", "r²SCAN+rVV10 can choose the wrong magnetic order, or give one to a crystal that really has none."], "caution": "The crystal's structure or ground state is in some doubt; see the notes after the results.", "structure": {"cell": {"a": 11.445}, "sites": [["Ag", "4a", 0, 0, 0], ["Al", "4c", 0.25, 0.25, 0.25], ["Cr", "16e", 0.6279, 0.6279, 0.6279], ["Te", "16e", 0.3837, 0.3837, 0.3837], ["Te", "16e", 0.8629, 0.8629, 0.8629]], "relaxed_in": "r²SCAN+rVV10", "starting_structure": "a calculated one, made by putting other elements into a structure from the Materials Project or the Crystallography Open Database and relaxing it with the learned potential PET-OMat"}, "values": {"filled_shells": {"Ag 4d": {"electrons_per_atom": 9.9, "centre_eV": -4.42, "lower_mark_eV": -5.2, "upper_mark_eV": -2.7}, "Al 3p": {"electrons_per_atom": 1.8, "centre_eV": null, "lower_mark_eV": null, "upper_mark_eV": -1.9}, "Cr 3d": {"electrons_per_atom": 4.8, "centre_eV": -2.32, "lower_mark_eV": -4.2, "upper_mark_eV": -1.3}, "Te 5s": {"electrons_per_atom": 1.8, "centre_eV": -11.41, "lower_mark_eV": -12.3, "upper_mark_eV": -8.9}, "Te 5p": {"electrons_per_atom": 4.5, "centre_eV": -2.96, "lower_mark_eV": -5.2, "upper_mark_eV": -1.0}}, "shares_within_0.3_eV_of_the_valence_band_top_percent": {"Te 5p": 79, "Cr 3d": 12, "Ag 4d": 3, "Te 5s": 1, "Al 3p": 1, "the rest": 4}, "shares_within_0.3_eV_of_the_conduction_band_bottom_percent": {"Cr 3d": 52, "Te 5p": 24, "Te 5s": 8, "Al 3p": 5, "the rest": 10}, "shares_of_the_highest_filled_state_percent": {"Te 5p": 87, "Cr 3d": 5, "Ag 4d": 3, "Te 5s": 1, "the rest": 4}, "shares_of_the_lowest_empty_state_percent": {"Cr 3d": 42, "Te 5p": 10, "Te 5s": 4, "the rest": 44}, "other_spins_edge_below_the_valence_band_top_eV": 0.0, "other_spins_edge_above_the_conduction_band_bottom_eV": 0.21, "top_and_bottom_have_opposite_spins": true}, "ground_state": {"method": "r²SCAN+rVV10", "program": "our DFT code", "energy_above_hull_meV_per_atom": 0, "magnetic_order": "ferromagnetic", "kind_of_order_is_decided_in_this_method": false}, "notes_on_the_results": {"notes": ["Part of Al 3p lies far down, among the s bands, which pull its lower mark down to −11.6 eV, and can pull its centre too, which comes out at −5.53 eV, so neither is given as a value.", "The remaining notes are on the crystal's structure and ground state.", "The magnetic order is undecided, since the lowest states are too close to rank with confidence.", "The gap depends on the order: in r²SCAN+rVV10 and on the same k-points, another state, with opposed spins and no net moment, has a gap that is 0.45 eV wider.", "Calculated moments can open a gap as narrow as this crystal's in one that is really a metal, as r²SCAN's do in TaSe₂, though a real gap may also be wider."]}, "run_times": {"this_property": ["Our DFT code, r²SCAN+rVV10 single point with density of states (14 atoms, 5×5×5 k-mesh, 9×9×9 k-mesh for the density of states, spin-polarised): 61 s on 16 vCPUs (AMD EPYC)."]}}